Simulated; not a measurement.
{"formula": "Yb2MgOsO6", "space_group": "R-3", "property": "electric field gradients and quadrupole couplings", "method": {"name": "r²SCAN", "program": "dft", "known_error": "These runs use the DFT code's usual PAW data, as the ground state did."}, "notes": ["The gradients are for atoms at rest. Vzz is the tensor's principal value of largest size. A coupling is the size of eQVzz/h, for the isotope's tabulated quadrupole moment Q (Stone, IAEA, INDC(NDS)-0833, 2021).", "Spin–orbit coupling is left out, which can move the gradients at and beside Yb and Os. In our tests it moved some heavy elements' by next to nothing, and Bi's in Bi₂Se₃ by over half.", "We haven't compared a gradient at Os with measurement, so the known error doesn't cover it.", "The gradients are those of the magnetic state, whose order, uneven filling of the orbitals or slight distortion can give a site a gradient or an asymmetry that the structure's symmetry forbids. Where it makes a site's atoms differ, the largest is given. An NQR line leaves out the hyperfine field of that order, which would split it.", "The gradient at Os depends on how its open d shell is filled, which spin–orbit coupling, left out here, can change. In our tests on four salts of Fe with nearly degenerate d orbitals, the splittings were mostly 1.6 to 3 times too large.", "The remaining notes are on the crystal's structure and ground state.", "r²SCAN binds trivalent Yb too weakly, by about 0.6 eV for each Yb atom beyond its usual error, and divalent YbCl₂ by 0.4, in our tests against measurement. It also puts Yb's filled 4f levels too high, which narrows the gap of a compound of divalent Yb or closes it.", "Beside the open 4f shell of trivalent Ce, Eu or Yb, the gap in r²SCAN usually opens at the 4f levels, and was 4 to 8 times too narrow in our tests on five oxides.", "The magnetic orders were compared without spin–orbit coupling, which is strong on Os, and can change which is lowest.", "r²SCAN can choose the wrong magnetic order, or give one to a crystal that really has none."], "values": {"sites": {"Yb": {"Vzz_1e21_V_per_m2": null}, "Mg": {"Vzz_1e21_V_per_m2": 0.69, "asymmetry": 0.05, "isotope": "25Mg", "quadrupole_coupling_size_MHz": 3.31, "highest_NQR_line_MHz": 0.992}, "Os": {"Vzz_1e21_V_per_m2": -6.77, "asymmetry": 0.03, "Vzz_axis": "along c", "isotope": "189Os", "quadrupole_coupling_size_MHz": 141, "highest_NQR_line_MHz": 70.4}, "O": {"Vzz_1e21_V_per_m2": 5.29, "asymmetry": 0.42, "isotope": "17O", "quadrupole_coupling_size_MHz": 3.28, "highest_NQR_line_MHz": 0.952}}}, "structure": {"cell": {"a": 5.533, "c": 13.143}, "sites": [["Yb", "6c", 0, 0, 0.2676], ["Mg", "3a", 0, 0, 0], ["Os", "3b", 0, 0, 0.5], ["O", "18f", 0.0166, 0.4111, 0.2526]], "relaxed_in": "r²SCAN", "starting_structure": "a calculated one from the Alexandria database"}, "ground_state": {"method": "r²SCAN", "program": "dft", "energy_above_hull_meV_per_atom": 50, "magnetic_order": "antiferromagnetic", "kind_of_order_is_decided_in_this_method": false}, "notes_on_the_results": {"notes": ["In 10²¹ V/m², Vzz comes out as +17.4 (asymmetry 0.05) at Yb. That isn't given as a value, since the f shell may be partly filled, and this calculation can't be relied on for which of its orbitals are filled."]}, "run_times": {"this_property": ["r²SCAN single point with electric field gradients (20 atoms, 840 k-points, spin-polarised): 6.8 min on 16 vCPUs (Intel Xeon).", "r²SCAN single point with electric field gradients on a coarser k-mesh as a check (20 atoms, 378 k-points, spin-polarised): 80 s on 16 vCPUs (Intel Xeon).", "Together these used 2.2 vCPU-hours."]}}